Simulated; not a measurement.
{"formula": "Ca3Ir3Ge8", "space_group": "C2/m", "property": "electric field gradients and quadrupole couplings", "method": {"name": "r²SCAN", "program": "dft", "known_error": "These runs use's own PAW data, which differ from the ground state's."}, "notes": ["The gradients are for atoms at rest. Vzz is the tensor's principal value of largest size. A coupling is the size of eQVzz/h, for the isotope's tabulated quadrupole moment Q (Stone, IAEA, INDC(NDS)-0833, 2021). A site's number counts its element's sites in the structure's order.", "Spin–orbit coupling is left out, which can move the gradients at and beside Ir. In our tests it moved some heavy elements' by next to nothing, and Bi's in Bi₂Se₃ by over half."], "caution": "Some of these results are doubtful; see the notes after them.", "structure": {"cell": {"a": 15.557, "b": 4.506, "c": 8.786, "beta": 123.47}, "sites": [["Ca", "2a", 0, 0, 0], ["Ca", "4i", 0.2875, 0, 0.292], ["Ir", "2c", 0, 0, 0.5], ["Ir", "4i", 0.3511, 0, 0.0039], ["Ge", "4i", 0.1394, 0, 0.4298], ["Ge", "4i", 0.1576, 0, 0.8749], ["Ge", "4i", 0.3459, 0, 0.7209], ["Ge", "4i", 0.4957, 0, 0.3259]], "relaxed_in": "r²SCAN", "starting_structure": "a calculated one from the Alexandria database"}, "values": {"sites": {"Ca1": {"Vzz_1e21_V_per_m2": 2.64, "asymmetry": 0.5, "isotope": "43Ca", "quadrupole_coupling_size_MHz": 2.61, "highest_NQR_line_MHz": 0.545}, "Ca2": {"Vzz_1e21_V_per_m2": 0.74, "asymmetry": 0.29, "isotope": "43Ca", "quadrupole_coupling_size_MHz": 0.734, "highest_NQR_line_MHz": 0.156}, "Ir1": {"Vzz_1e21_V_per_m2": -4.57, "asymmetry": 0.12, "Vzz_axis": "at 75° to its shortest bond (to Ge)", "isotope": "191Ir", "quadrupole_coupling_size_MHz": 90.2, "highest_NQR_line_MHz": 45.2}, "Ir2": {"Vzz_1e21_V_per_m2": 9.66, "asymmetry": 0.5, "Vzz_axis": "towards a neighbouring Ge", "isotope": "191Ir", "quadrupole_coupling_size_MHz": 191, "highest_NQR_line_MHz": 99.2}, "Ge1": {"Vzz_1e21_V_per_m2": 10.0, "asymmetry": 0.84, "isotope": "73Ge", "quadrupole_coupling_size_MHz": 47.6, "highest_NQR_line_MHz": 7.46}, "Ge2": {"Vzz_1e21_V_per_m2": 8.07, "asymmetry": 0.41, "isotope": "73Ge", "quadrupole_coupling_size_MHz": 38.2, "highest_NQR_line_MHz": 6.28}, "Ge3": {"Vzz_1e21_V_per_m2": -8.24, "asymmetry": 0.34, "isotope": "73Ge", "quadrupole_coupling_size_MHz": 39.1, "highest_NQR_line_MHz": 6.45}, "Ge4": {"Vzz_1e21_V_per_m2": -10.1, "asymmetry": 0.17, "isotope": "73Ge", "quadrupole_coupling_size_MHz": 47.9, "highest_NQR_line_MHz": 7.97}}}, "ground_state": {"method": "r²SCAN", "program": "dft", "energy_above_hull_meV_per_atom": 115, "magnetic_order": "none"}, "notes_on_the_results": {"notes": ["By Löwdin's projections in the DFT code, Ir1's d orbitals hold 8.05 electrons, and dxy + dx²−y² − (dxz + dyz)/2 − dz² is −0.10, with z along the axis of Vzz; Ir2's d orbitals hold 8.15 electrons, and dxy + dx²−y² − (dxz + dyz)/2 − dz² is −0.03, with z along the axis of Vzz. These counts move charge from anions to cations, so they compare only between sites with like neighbours, and to about 0.03 electron. A positive imbalance makes Vzz more positive, but uneven p orbitals, which aren't counted, often outweigh it.", "The gradient at Ir1 and Ir2 is less sure than the known error says.", "At Ca1, Ca2, Ge1, Ge2, Ge3 and Ge4, a coarser mesh of k-points may change the gradient by up to a quarter, or by 0.04 × 10²¹ V/m² where it is small.", "Where the asymmetry is near 1, Vzz's sign and axis say little."]}, "run_times": {"this_property": ["r²SCAN single point with electric field gradients (14 atoms, 768 k-points): 66 s on 16 vCPUs (Intel Xeon).", "r²SCAN single point with electric field gradients on a coarser k-mesh as a check (14 atoms, 400 k-points): 2.1 min on 4 vCPUs (Intel Xeon).", "r²SCAN single point (14 atoms, 400 k-points): 34 s on 16 vCPUs (Intel Xeon).", "Together these used 35 vCPU-minutes."]}}